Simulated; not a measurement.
{"formula": "OsSe2", "space_group": "Pa-3", "property": "relaxed structure and ground state", "method": {"name": "PBE", "program": "VASP 6.6.1", "in_general": "The crystal is relaxed with density functional theory in VASP, a plane-wave PAW code, using PBE, a GGA functional, with spin. DFT starts from a learned potential's guess (PET-MAD or PET-OMat) where that lies near the starting structure, and from the starting structure too where the guess goes far. A few collinear magnetic orders are tried wherever a moment survives, and the relaxation keeps the starting symmetry unless such an order lowers it. All this is at 0 K, for perfectly ordered crystals, without zero-point energy, spin–orbit coupling, a Hubbard U or long-range dispersion forces. VASP gives the energies, forces and stresses, and our own optimiser moves the atoms and the cell, with the stress corrected for the finite cutoff."}, "structure": {"cell": {"a": 6.011}, "sites": [["Os", "4a", 0, 0, 0], ["Se", "8c", 0.3776, 0.3776, 0.3776]], "relaxed_in": "PBE", "starting_structure": "a measured one from the Crystallography Open Database", "before_relaxation": {"space_group": "Pa-3", "cell": {"a": 5.946}, "sites": [["Os", "4a", 0, 0, 0], ["Se", "8c", 0.382, 0.382, 0.382]]}}, "values": {"volume_Å3_per_atom": 18.1, "density_g_per_cm3": 10.65, "formation_energy_eV_per_atom": -0.169, "band_gap_eV": 0.0, "magnetic_order": "none"}, "measured": ["Measured at an unlisted temperature: a = 5.946 Å (Stassen and Heyding, Canadian Journal of Chemistry, 1968; COD 9012407). The relaxed volume is 3.3% larger. In the measured cell, the relaxed fractional coordinates put every atom within 0.05 Å of its measured place. One Se atom's nearest Se in the measured crystal lies at 2.43 Å, and in the relaxed one those two lie 2.55 Å apart. Either the calculation or the measurement may be at fault, since published coordinates are often much less sure than the cell."], "notes_on_the_results": {"notes": ["Relaxed OsSe₂: space group Pa-3, 12 atoms in the primitive cell, 18.10 Å³ per atom, 10.65 g/cm³", "Neighbours: Os has 6 Se at 2.50 Å [OsSe₆ octahedron, angles 85 to 95°]. Se has 3 Os at 2.50 Å and 1 Se at 2.55 Å.", "Formation energy: −0.169 eV per atom, from hcp Os (space group P6_3/mmc) and trigonal Se (space group P3_121).", "Magnetism: no moments. No lower state came from starting with parallel spins.", "Band gap (PBE): none, as the valence and conduction bands overlap, by at least 0.20 eV. The density of states at the Fermi level, averaged over about 0.1 eV, is 0.04 per eV per atom."]}, "run_times": {"this_calculation": ["VASP, PBE single point, 4 runs (12 atoms): from 13 s (108 k-points, light settings) to 34 s (108 k-points, spin-polarised, light settings) on 16 vCPUs (Intel Xeon), summing to 1.7 min.", "The learned potential PET-OMat, finite-difference Hessian to precondition DFT's relaxation (12 atoms): 12 s on 4 vCPUs (AMD EPYC).", "VASP, PBE relaxation (12 atoms, 5×5×5 k-mesh, 2 steps): 32 s on 16 vCPUs (Intel Xeon).", "VASP, PBE single point with band energies (12 atoms, 250 k-points, bands at 130 k-points): 1.7 min on 16 vCPUs (Intel Xeon).", "Together these used 64 vCPU-minutes."]}}